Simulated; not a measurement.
{"step": "Ti(CH3CH(CH3)OH)N* → TiN* + CH3CH(CH3)OH*", "face": "TiN(100)", "about": "Part of a network of reactions for the thermal atomic layer deposition of TiN on itself. The slab was cut from the crystal at rev-vdW-DF2's lattice (a = 4.230 Å), and is 6.4 Å thick, with its lowest 50% of atoms held and N and Ti outermost. In rev-vdW-DF2 it had the lowest surface energy of 6 endings with the film's own formula, of 6 low-index faces that aren't polar, each in its smallest cell. In rev-vdW-DF2's tests of this slab with Cl, CO and an adatom, a finer k-mesh than the energies' moved an energy of adsorption by up to 0.03 eV (1.4%), a wider cell (where the site was the same) by 0.010 eV (0.5%), and more held layers by 0.12 eV (6.2%), where the percentages are of those energies' mean size. Its low work function can bring the program's warning of density in the vacuum, but 7.5 Å more vacuum moved the energies of NH₃, NH₂ and Br by under 0.001 eV (0.1% of their binding). Vibrations are taken on a rigid slab, so by the reduced mass the stretch of a bond to one of its N, other than H's, can be a quarter or more too low.", "method": "Plane-wave PAW DFT in our DFT code. rev-vdW-DF2 made the structures and vibrations, from starts that learned potentials proposed, and r²SCAN+rVV10, optB88-vdW and RPBE are single points on those structures. optB88-vdW is close kin to rev-vdW-DF2, so their agreement shows little, and RPBE has no dispersion, so it binds large fragments too weakly. A star marks what is adsorbed. Each fragment is alone in its cell on a clean face, where a film that grows is crowded and rough. Energies are electronic, with no zero-point energy unless they say so. The slab is Ti48N48, with its lowest 48 atoms held, in a cell of 1.07 nm² by 25 Å, with a dipole correction. Its k-mesh is 2×2 shifted for structures and 3×3 for energies, which are extrapolated from a Gaussian smearing of 0.2 eV. Each energy had a search for lower electronic states. rev-vdW-DF2's also tested for a magnet, and the other methods have spin only where it found one. Wavenumbers are with the slab held still, so by the reduced mass the stretch of a bond to one of its atoms is too low, by up to about half where that atom is much the lighter. Reactants and products are each at their lowest found, and apart, from runs that aren't among those timed here. Atoms count as bonded within 1.22 times the sum of their covalent radii plus 0.1 Å, and hollows of different stacking aren't told apart.", "search": "The learned potential PET-MAD began 18 scans and 40 guesses with the bonds half made, and refined the lowest, which it also tried at 24 other places. Another learned potential climbed from 32 copies of the lowest tops. DFT tried 2 of the lowest paths, and a lower one may exist. Moves between sites and conformers are taken to be faster than the step. One calculator jumped between all these structures, which is the likely cause of any warning on its trajectory's energy.", "known_errors": ["Against 15 barriers of small molecules on Ru, Rh, Ir and NiAl, derived from measurements (three are those of functionals that match molecular beams, one of them RPBE), the mean absolute error was 0.41 eV (46% of the mean size) in rev-vdW-DF2, 0.50 (55%) in r²SCAN+rVV10, 0.35 (39%) in optB88-vdW and 0.16 (18%) in RPBE. On average rev-vdW-DF2 put the 7 from the gas 0.56 eV (77%) too low, the 5 splittings on the surface 0.29 eV (31%) too low and the 3 recombinations 0.28 eV (22%) too high. In rev-vdW-DF2, 29 differences between them of over 0.2 eV (0.87 on average) were 58% off, and 86% had the right sign. So rev-vdW-DF2 missed our pass mark (0.2 eV and 25%, with differences under 50% off and 85% right in sign). RPBE met it. Trends between faces are barely tested. No measured case had a halogen, a precursor or a large ligand, or was on Mo or a silicide.", "In all 26 whole reactions that were checked against tabulated enthalpies (of metal halides, carbonyls and RuO₄), all four methods put the way from the gaseous precursor to the film too far uphill, by a mean 1.6 to 1.9 eV a molecule (47% to 57% of the mean size). Their spread doesn't show this error, and how it's shared among the steps is unknown.", "A random 162 steps were searched again on PET-MAD alone, about three times as hard and from another seed. In rev-vdW-DF2 its top was over 0.1 eV lower (about 14% of a typical barrier) in 24, and that much higher in 11. Only 10 of the lower ones were converged saddles that lead to the products, and those were at most 0.5 eV lower.", "As a test of the program alone, VASP made r²SCAN+rVV10 single points on the same structures for 1099 steps of smaller fragments without spin. Its barriers differed from our DFT code's by a mean 0.004 eV (0.6% of their mean size), and by at most 0.03."], "outcome": "The top is a saddle that was converged on DFT's forces, with a negative curvature along its mode. DFT relaxations from its two sides gave the structures before and after it. Those could stop at 0.05 eV/Å, so either may be a shelf and no true minimum. The Ti–O distance is already 2.73 Å in the minimum before this saddle, which is past what counts as a bond. DFT also followed that first stretch, and its top lies 0.10 eV lower in rev-vdW-DF2, though that is no converged saddle.", "top_above_the_reactants_eV": {"rev-vdW-DF2": 0.47, "r²SCAN+rVV10": 0.49, "optB88-vdW": 0.46, "RPBE": 0.62, "range": "0.16 eV, 31% of their mean size (0.03 eV without RPBE)"}, "reaction_energy_eV": {"rev-vdW-DF2": 0.44, "r²SCAN+rVV10": 0.47, "optB88-vdW": 0.44, "RPBE": 0.55, "range": "0.11 eV, 23% of their mean size (0.03 eV without RPBE)", "signs": "agree"}, "rates": {"about": "By transition-state theory, at kT/h over the highest in free energy of the top and the two sides, with no tunnelling, diffusion or count of equivalent paths. Where two fragments meet, a constant is per site, and is to be multiplied by both coverages. The adsorbate's atoms vibrate harmonically on a rigid slab, with imaginary modes and those under 50 cm⁻¹ raised to that, which understates the entropy of what is loosely bound.", "°C": [200, 300, 400], "forward": {"rev-vdW-DF2_zero_point_change_to_the_top_eV": -0.02, "rev-vdW-DF2_prefactor_over_the_top_at_300_°C_per_s": "1.5e+12", "log10_rate_constant_per_s": {"rev-vdW-DF2": [7.4, 8.3, 8.8], "r²SCAN+rVV10": [7.2, 8.1, 8.7], "optB88-vdW": [7.5, 8.3, 8.9], "RPBE": [5.8, 6.9, 7.7], "range": [1.7, 1.4, 1.2], "range_without_RPBE": [0.3, 0.2, 0.2]}}, "backward": {"rev-vdW-DF2_zero_point_change_to_the_top_eV": -0.02, "rev-vdW-DF2_prefactor_over_the_top_at_300_°C_per_s": "1.2e+12", "log10_rate_constant_per_s": {"rev-vdW-DF2": [12.0, 12.0, 12.0], "r²SCAN+rVV10": [12.1, 12.1, 12.1], "optB88-vdW": [12.1, 12.1, 12.1], "RPBE": [11.5, 11.6, 11.7], "range": [0.6, 0.5, 0.4], "range_without_RPBE": [0.1, 0.1, 0.1]}}}, "in_rev-vdW-DF2": {"apart": {"Ti(CH3CH(CH3)OH)N*": "Ti to 1 N and 4 Ti; N to 1 Ti", "TiN*": "Ti to 1 N and 4 Ti; N to 1 Ti", "CH3CH(CH3)OH*": "O to 1 Ti"}, "along_the_path": {"before": {"eV_against_the_top_on_the_structures_mesh": -0.1, "parting_Ti1–O12_Å": 2.73, "bonded": "Ti to 1 N and 4 Ti; O to 1 Ti; N to 1 Ti"}, "top": {"eV_against_the_top_on_the_structures_mesh": 0.0, "parting_Ti1–O12_Å": 3.34, "bonded": "Ti to 1 N and 4 Ti; N to 1 Ti"}, "after": {"eV_against_the_top_on_the_structures_mesh": -0.22, "parting_Ti1–O12_Å": 4.12, "bonded": "Ti to 1 N and 4 Ti; O to 1 Ti; N to 1 Ti"}}, "at_the_top": {"bonds_to_the_slab_Å": {"Ti1–N(s)": [1.92], "Ti1–Ti(s)": [2.76, 2.85, 3.09, 3.15], "N14–Ti(s)": [1.93]}, "own_bonds_Å": {"C2–C6": 1.52, "C6–C8": 1.52, "C6–O12": 1.45, "Ti1–N14": 1.74}, "bader_charge_e": -0.32, "bader_charges_e": {"Ti1": 1.03, "C2": 0.03, "C6": 0.48, "C8": 0.02, "O12": -1.14, "N14": -1.27}, "work_function_eV": {"clean": 3.17, "with_it": 3.11}, "d_band_centre_of_the_bonded_atoms_when_clean_eV": 0.79, "largest_move_of_a_slab_atom_Å": 0.31, "wavenumbers_cm-1": "30i 48 59 68 113 127 155 186 234 238 271 310 363 441 483 518 767 796 803 901 914 930 1093 1107 1150 1266 1311 1342 1361 1388 1423 1431 1447 1452 2842 2929 2937 2995 3007 3013 3017 3069", "structure_Å": "Ti1 0.00 0.00 1.94; C2 4.74 0.78 3.43; H3 5.10 0.47 4.42; H4 5.40 1.58 3.05; H5 4.82 -0.08 2.75; C6 3.31 1.28 3.52; H7 2.66 0.44 3.86; C8 3.15 2.46 4.46; H9 3.44 2.18 5.49; H10 3.78 3.30 4.13; H11 2.10 2.80 4.48; O12 2.89 1.66 2.19; H13 1.91 1.90 2.22; N14 0.00 1.74 2.04; Ti(s) -1.95 -0.49 -0.08; Ti(s) 0.66 -2.21 -0.12; Ti(s) -0.20 2.09 0.15; Ti(s) 2.40 0.39 -0.07; N(s) 0.21 -0.07 0.03"}}, "run_times": ["a search for a fragment's poses with the learned potential PET-MAD (110 atoms): 635 s on 16 vCPUs (Intel Xeon).", "a search for a step's saddles with the learned potential PET-MAD (110 atoms): 1,872 s on 16 vCPUs (Intel Xeon).", "rev-vdW-DF2 search for a saddle and its ends in our DFT code, with the learned potential PET-MAD choosing the steps, 3 runs (110 atoms): 363 to 3,435 s each on 16 vCPUs (AMD EPYC, Intel Xeon).", "rev-vdW-DF2 relaxation of a slab in our DFT code (96 atoms): 72 s on 16 vCPUs (Intel Xeon).", "rev-vdW-DF2 single point on a slab in our DFT code, with a search for lower electronic states, 3 runs (96 to 110 atoms): 53 to 600 s each on 16 vCPUs (AMD EPYC, Intel Xeon).", "r²SCAN+rVV10 single point on a slab in our DFT code, with a search for lower electronic states, 2 runs (96 to 110 atoms): 141 to 440 s each on 16 vCPUs (AMD EPYC, Intel Xeon).", "optB88-vdW single point on a slab in our DFT code, with a search for lower electronic states, 2 runs (96 to 110 atoms): 46 to 53 s each on 16 vCPUs (AMD EPYC).", "RPBE single point on a slab in our DFT code, with a search for lower electronic states, 2 runs (96 to 110 atoms): 68 to 125 s each on 16 vCPUs (AMD EPYC, Intel Xeon).", "searches for saddles and their ends with a learned potential, and not DFT (110 atoms): 24 s on one shared H100.", "rev-vdW-DF2 force constants of an adsorbate by finite differences in our DFT code, 3 runs (110 atoms): 526 to 930 s each on 16 vCPUs (AMD EPYC, Intel Xeon)."]}